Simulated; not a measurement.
{"formula": "MoSeS", "space_group": "P-6m2", "property": "a calculation that gave no result", "of": {"calculation": "the study of a defect in HSE06", "settings": {"put": "Re", "on": "Mo"}}, "method": {"name": "the study of a defect in HSE06, for the crystal as relaxed in r²SCAN+rVV10", "program": "VASP 6.6.1"}, "caution": "The crystal's structure or ground state is in some doubt; see the notes after the results.", "structure": {"cell": {"a": 3.237, "c": 12.766}, "sites": [["Mo", "1a", 0, 0, 0], ["Mo", "1d", "1/3", "2/3", 0.5], ["Se", "2g", 0, 0, 0.3683], ["S", "2h", "1/3", "2/3", 0.1204]], "relaxed_in": "r²SCAN+rVV10", "starting_structure": "a calculated one from the Alexandria database"}, "ground_state": {"method": "r²SCAN+rVV10", "program": "our DFT code", "energy_above_hull_meV_per_atom": 13, "magnetic_order": "none"}, "notes_on_the_results": {"notes": ["Not enough of the hybrid's runs finished soundly to give an energy.", "The remaining notes are on the crystal's structure and ground state.", "At its size, the gap in r²SCAN+rVV10 is typically 20 to 40% too narrow, by our tests, and can be under half the real one."]}, "run_times": {"this_calculation": ["Our DFT code, r²SCAN single point, 2 runs (6 atoms): 5 s (98 k-points) and 7 s (432 k-points) on 4 vCPUs (AMD EPYC).", "Our DFT code, r²SCAN single point with band energies, 3 runs (6 atoms): from 6 s (300 k-points, bands at 13 k-points) to 13 s (300 k-points, bands at 124 k-points) on 4 vCPUs (AMD EPYC), summing to 30 s.", "Our DFT code, HSE06 single point with band energies (6 atoms, 243 k-points, bands at 2 k-points): 40 s on 16 vCPUs (AMD EPYC).", "Our DFT code, HSE06 single point (6 atoms, 243 k-points): 28 s on 16 vCPUs (AMD EPYC).", "Our DFT code, r²SCAN DFPT Γ-point phonons, permittivity and Born charges with their ground state (6 atoms, 300 k-points, further k-points of its own for the field's response): 24 s on 16 vCPUs (AMD EPYC).", "pydefect, finite-size charge corrections, 16 runs: 2 to 4 s each on 4 vCPUs (AMD EPYC), summing to 38 s."]}}